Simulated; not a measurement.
{"formula": "Bi2Te2O5(TeO3)2", "space_group": "P2_1/c", "property": "refractive index and optical absorption", "method": {"name": "r²SCAN with spin–orbit coupling, by independent particles, with the shift that would give HSE06's gap without the coupling, and without excitons, local fields or phonons", "program": "dft", "known_error": "In our tests it missed 15 measured gaps of compounds of Tl, Pb or Bi by 0.4 eV on average, mostly too low, and eight refractive indices were 4% too high."}, "notes": ["Each transition is smeared by 0.1 eV, which limits how well an onset is placed.", "The remaining notes are on the crystal's structure and ground state.", "Without spin–orbit coupling, the gap in r²SCAN of a compound of Pb, Bi or Po can be far wider than the real one, as it is in PbTe and Bi₂Te₃.", "With spin–orbit coupling a gap in r²SCAN is usually too narrow, so it needn't be nearer the real one than the gap without."], "caution": "The crystal's structure or ground state is in some doubt; see the notes after the results.", "structure": {"cell": {"a": 7.019, "b": 8.015, "c": 19.64, "beta": 105.76}, "sites": [["Bi", "4e", 0.143, 0.1183, 0.0778], ["Bi", "4e", 0.347, 0.6106, 0.915], ["Te", "4e", 0.0351, 0.1643, 0.2542], ["Te", "4e", 0.1827, 0.6431, 0.0722], ["Te", "4e", 0.3395, 0.1197, 0.926], ["Te", "4e", 0.4874, 0.0846, 0.7424], ["O", "4e", 0.0571, 0.6762, 0.9702], ["O", "4e", 0.0637, 0.6466, 0.3444], ["O", "4e", 0.0991, 0.0717, 0.958], ["O", "4e", 0.2062, 0.5226, 0.7666], ["O", "4e", 0.2077, 0.154, 0.7493], ["O", "4e", 0.2439, 0.169, 0.3925], ["O", "4e", 0.321, 0.6544, 0.5836], ["O", "4e", 0.3673, 0.519, 0.0373], ["O", "4e", 0.3856, 0.6033, 0.1885], ["O", "4e", 0.4616, 0.1724, 0.0218], ["O", "4e", 0.4765, 0.224, 0.6649]], "relaxed_in": "r²SCAN", "starting_structure": "a measured one from the Crystallography Open Database"}, "values": {"refractive_index_at_long_wavelengths": 2.25, "electronic_permittivity": 5.04, "refractive_index_at_589_nm": 2.34, "refractive_index_at_589_nm_by_polarisation": {"at 14° from c": 2.29, "at 29° from a": 2.36, "along b": 2.37}, "birefringence_at_long_wavelengths": 0.068, "birefringence_at_589_nm": 0.083, "abbe_number": 18, "onset_of_direct_absorption_at_1_per_μm_eV": 3.8, "onset_above_band_gap_eV": 0.02, "onset_of_direct_absorption_at_10_per_μm_eV": 4.07, "direct_absorption_at_589_nm_per_μm": 0, "efficiency_of_an_ideal_solar_cell_0.5_μm_thick_by_direct_absorption_percent": 0.3}, "measured": ["Measured on Bi2Te4O11 (chekhovichite, P21): refractive index 2.45 (at 589 nm, least principal value).", "Measured on Bi2Te4O11 (chekhovichite, P21): refractive index 2.65 (at 589 nm, greatest principal value).", "Measured on Bi2Te4O11 (chekhovichite, P21): refractive index 2.5 (at 589 nm, middle principal value)."], "ground_state": {"method": "r²SCAN", "program": "dft", "energy_above_hull_meV_per_atom": 0, "magnetic_order": "none"}, "notes_on_the_results": {"notes": ["Every transition is moved up by 0.73 eV, which without the coupling would make the least direct gap 4.14 eV, as in HSE06. The coupling narrows r²SCAN's least direct gap by 0.36 eV, to 3.05 eV, which the shift makes 3.78 eV. The band gap is taken as 3.78 eV too, since the change in r²SCAN's would leave the one in HSE06 at 3.80 eV, above that direct gap.", "The polarisations' onsets lie close together: their spread, from where one reaches 1 per μm to where all do, is 0.03 eV.", "Up to 11 eV, the mean ε₂, smoothed, has a peak of 6.5 at 6.0 eV.", "Without the coupling, by the same functional and shift, absorption would reach 1 per μm at 4.16 eV, which is 0.10 eV above its band gap of 4.06 eV; the spread between polarisations would be 0.10 eV; the index at 589 nm would be 2.30; the Abbe number would be 20.6; a film's efficiency would be 0.0%.", "The remaining notes are on the crystal's structure and ground state.", "The ground state's band edges weren't searched for again with spin–orbit coupling, so its gap with that may be too wide."]}, "run_times": {"this_property": ["r²SCAN single point (68 atoms, 12 k-points): 15 s on 16 vCPUs (AMD EPYC).", "HSE06 single point with band energies (68 atoms, 4 k-points, bands at 3 k-points): 75 s on 32 vCPUs (AMD EPYC).", "r²SCAN+SOC single point with band energies (68 atoms, 12 k-points, with a search for the band edges over many further k-points): 1.9 min on 16 vCPUs (AMD EPYC).", "r²SCAN+SOC single point with independent-particle optics (68 atoms, 12 k-points, 96-point k-mesh for the optics, 436 empty bands): 5.2 h on 32 vCPUs (Intel Xeon).", "r²SCAN single point with independent-particle optics, 2 runs (68 atoms, 218 empty bands): 16 min (12 k-points, 96-point k-mesh for the optics) and 34 min (18 k-points) on 16 vCPUs (AMD EPYC).", "Together these used 182 vCPU-hours."]}}